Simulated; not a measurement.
{"formula": "MnNi5Al4", "space_group": "P4/mmm", "property": "magnetocrystalline anisotropy and orbital moments", "method": {"name": "r²SCAN with spin–orbit coupling, in the projected form, by second variation, summed by tetrahedra", "program": "dft", "known_error": "On 20 ferromagnetic metals in our tests, given their measured structures and orders, it had the measured easy direction for 16 and the anisotropy constant within a factor of two for 10, but another order can reverse its sign. r²SCAN has no unique form for spins that can tilt. On 60 random magnets with small cells, in the DFT code but with smearing, older PAW data and coarser k-meshes, the spin–orbit part in its multicollinear form, which we trust less, differed from the projected form's by a median of 21%, and had the other sign for 6. In the projected form, second variation came within 10% of self-consistent runs for 56 of the 58 of those that had both."}, "notes": ["The anisotropy is for 0 K, and includes the dipolar energy. We haven't tested the orbital moments against measurements.", "An element's sites are numbered as they come in the structure.", "The remaining notes are on the crystal's structure and ground state.", "r²SCAN can give a metal moments that are too large, or that the real one lacks, and can choose the wrong order."], "caution": "The crystal's structure or ground state is in some doubt; see the notes after the results.", "structure": {"cell": {"a": 2.87, "c": 14.404}, "sites": [["Mn", "1a", 0, 0, 0], ["Ni", "1d", 0.5, 0.5, 0.5], ["Ni", "2h", 0.5, 0.5, 0.1042], ["Ni", "2h", 0.5, 0.5, 0.3021], ["Al", "2g", 0, 0, 0.2025], ["Al", "2g", 0, 0, 0.401]], "relaxed_in": "r²SCAN", "starting_structure": "a calculated one from the Alexandria database"}, "values": {"anisotropy_constant_MJ_per_m3": -0.41, "anisotropy_energy_meV_per_magnetic_atom": -0.1, "easy_plane_at_right_angles_to": "c", "direction_is_clear_of_the_k_point_error": true, "field_that_turns_it_out_of_the_plane_T": 2.2, "spin_magnetisation_T": 0.48, "orbital_moments_μB": {"spins along c": {"Mn": 0.015, "Ni1": 0.001, "Ni2": 0.033}, "spins along a": {"Mn": 0.012, "Ni1": 0.002, "Ni2": 0.029}}}, "ground_state": {"method": "r²SCAN", "program": "dft", "energy_above_hull_meV_per_atom": 19, "magnetic_order": "ferromagnetic", "kind_of_order_is_decided_in_this_method": false}, "notes_on_the_results": {"notes": ["Spin–orbit coupling is added to the collinear state by second variation. In r²SCAN the spin moments within atomic spheres are Mn 3.76, Ni1 −0.03, Ni2 0.57 μB. The magnetic atoms are taken to be those of Mn and Ni2.", "The spins lie in the plane at right angles to c. Along c they cost 0.101 meV per magnetic atom more, so K = −0.41 MJ/m³, to within about 0.01 from the k-points and how they are summed.", "In meV per magnetic atom, the energy along a less that along c is made of −0.027 from spin–orbit coupling in second variation with smearing, −0.001 from removing the smearing and −0.073 from the dipolar fields between the atoms (without a sample's shape). Half the change in each element's spin–orbit energy is Mn +0.003, Ni −0.029, Al +0.000. That splits what two elements cause together equally between them, and would add up to the first part if second order were exact.", "Orbital moments are means over a site's atoms, projected on orthogonalised (Löwdin) atomic orbitals, in second variation, and positive where parallel to the atom's spin.", "As a magnet it has no easy axis, and so no magnetic hardness.", "The dipolar part is summed over the spin density of the run without spin–orbit coupling. It leaves out each atom's field on itself, taking an atom to be all the points that lie nearest to it.", "In its projected form, r²SCAN sees the spin density only along the direction that is being tested, so a tilt of the spins away from that direction has no exchange field.", "The finest k-mesh has 4,056 points. The directions' energies are summed on it by tetrahedra, which have no smearing but converge more slowly with the k-mesh. The density, the spin and orbital moments and the elements' shares have a Gaussian smearing of 0.1 eV. The PAW data and the cutoff, of 528 eV, are the defaults of the DFT code.", "The remaining notes are on the crystal's structure and ground state.", "The magnetic order is undecided, since the lowest states are too close to rank with confidence."]}, "run_times": {"this_property": ["r²SCAN single point (10 atoms, 507 k-points, spin-polarised): 26 s on 4 vCPUs (Intel Xeon).", "NumPy and SciPy, dipolar sum over the spin density: 6 s on 4 vCPUs (Intel Xeon).", "r²SCAN single point with force-theorem magnetic anisotropy, continued from the converged state (10 atoms, 507 k-points, 4,056-point k-mesh for the non-self-consistent bands, spin-polarised): 3.2 min on 4 vCPUs (Intel Xeon).", "Together these used 15 vCPU-minutes."]}}